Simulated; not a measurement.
{"formula": "Cs3PdF6", "space_group": "P4/mnc", "property": "magnetic ground state among collinear orders", "method": {"name": "r²SCAN", "program": "dft", "known_error": "On insulators without a U in our tests, it told rightly whether a magnet has a net moment or is an antiferromagnet in 124 of 135, missed measured ordered moments by 0.4 μB on average, and gave an order to 9 of 22 that really have none. Its competing phases and elements may have used any of our builds. Put on one zero, their energies agreed within 0.13 meV per atom in nine of ten, but about one magnetic run in fifty ended in another state."}, "notes": ["The moments are spins alone, and a site's is that within a sphere whose radius is about 0.4 of its atom's shortest bond.", "A label such as F1 counts that element's sites, in the structure's order."], "caution": "Some of these results are doubtful; see the notes after them.", "structure": {"cell": {"a": 6.526, "c": 10.14}, "sites": [["Cs", "2a", 0, 0, 0], ["Cs", "4d", 0, 0.5, 0.25], ["Pd", "2b", 0, 0, 0.5], ["F", "4e", 0, 0, 0.2821], ["F", "8h", 0.2265, 0.3744, 0]], "relaxed_in": "r²SCAN", "starting_structure": "a calculated one from the Alexandria database"}, "values": {"magnetic_order": "antiferromagnetic", "kind_of_order_is_decided_in_this_method": true, "net_moment_μB_per_formula_unit": 0.0, "site_moments_μB": {"Pd": [0.6, -0.6], "F1": [0.12, -0.12]}, "list_of_orders": [{"order": "the ground state's order (spins opposed in none of the Pd–Pd pairs at 6.53 Å and half at 6.86 Å)", "energy_meV_per_magnetic_atom": -2.5}, {"order": "spins opposed in none of the Pd–Pd pairs at 6.53 Å and all at 6.86 Å", "energy_meV_per_magnetic_atom": 0.0}, {"order": "spins opposed in all of the Pd–Pd pairs at 6.53 Å and half at 6.86 Å", "energy_meV_per_magnetic_atom": 0.0}, {"order": "parallel spins", "energy_meV_per_magnetic_atom": 0}]}, "ground_state": {"method": "r²SCAN", "program": "dft", "energy_above_hull_meV_per_atom": 21}, "notes_on_the_results": {"notes": ["By their coarse meshes of k-points, the list's energies can be several meV off.", "Learned potentials relaxed some other structures of this formula and put them higher, and DFT didn't calculate them, so one may still be lower.", "Spins are parallel out to 6.53 Å, and opposed in half of the Pd–Pd pairs at 6.86 Å and in none at 9.23 Å. The spins form (001) layers 5.1 Å apart, two up and two down. With its spins parallel, the net moment is 1.00 μB per formula unit, which counts the spin outside the spheres too.", "This is the lowest state found from six collinear starts. The list's distances and energies, per Pd, are from rougher runs with fewer k-points, on the structure relaxed from parallel spins. With the full k-points, and relaxed only where that promised a gain, this state lies 1.1 meV per Pd below parallel spins. Relaxing this order promised next to no gain, so its structure is the one to which the parallel start relaxed. The list leaves out further states, from 0.0 up.", "Without a U, the gap in r²SCAN of a compound with moments on an open d shell can be several times too narrow."]}}